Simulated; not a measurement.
{"formula": "Na2NiAlF7", "space_group": "Imma", "property": "magnetic ordering temperature, exchange couplings and magnons", "method": {"name": "r²SCAN+U (U = 2.4 eV on Ni) fit to collinear orders' energies, with a classical Monte Carlo", "program": "The DFT code and UppASD 6.0.2", "known_error": "On oxides and fluorides with a U it was mostly too low, and came within a quarter of the measured ordering temperature for 7 of 9 in our first test but only 1 of 11 in a second, where it gave 0.1 to 2 times the measured one, and it was far too high for a ferromagnetic iodide."}, "notes": ["These values belong to the calculated collinear order, which may well not be the real one, and another order would have others.", "The couplings are from the energies of collinear orders, with the relaxed crystal held. 14 runs were made, in cells of up to 44 atoms. The k-meshes have 24 to 48 points.", "The magnons are from linear spin-wave theory without anisotropy.", "The Curie–Weiss temperature is much rougher than an ordering temperature, and can have the wrong sign where couplings compete.", "A coupling's neighbours are the number of such pairs that an atom of its first site has, on average.", "With the same couplings, quantum spins S would have mean-field and Curie–Weiss temperatures (S + 1)/S times as large as these classical ones.", "With a U the couplings and magnons may still be too strong. Classical spins order too low, which can hide that in the temperature.", "The remaining notes are on the crystal's structure and ground state.", "In our tests on five chlorides and bromides, the gap in r²SCAN with a U was up to 1.5 eV too narrow. We have tested no fluoride, whose gap may be several eV too narrow.", "r²SCAN+U can choose the wrong magnetic order, or give one to a crystal that really has none."], "values": {"neel_temperature_K": 7.8, "mean_field_temperature_K": 14, "curie_weiss_temperature_K": -14, "model_keeps_the_order": true, "magnon_bandwidth_meV": 3.8, "fastest_magnon_speed_km_per_s": 1.8, "slowest_magnon_speed_km_per_s": 0.94, "mean_spins_with_what_they_induce_μB": {"Ni": 2.0}, "chief_couplings": [{"pair": "Ni–Ni", "distance_Å": 3.51, "neighbours": 2, "spins": "opposed", "J_meV": -1.47}, {"pair": "Ni–Ni", "distance_Å": 6.21, "neighbours": 4, "spins": "opposed", "J_meV": -0.2}, {"pair": "Ni–Ni", "distance_Å": 7.03, "neighbours": 2, "spins": "parallel", "J_meV": 0.01}, {"pair": "Ni–Ni", "distance_Å": 7.14, "neighbours": 4, "spins": "parallel", "J_meV": 0.0}, {"pair": "Ni–Ni", "distance_Å": 7.32, "neighbours": 2, "spins": "parallel", "J_meV": 0.0}]}, "measured": ["Measured: Curie-Weiss temperature -25 K (powder).", "Measured: Curie-Weiss temperature -24 K.", "Measured: Néel temperature 18 K (weberite)."], "structure": {"cell": {"a": 7.029, "b": 10.033, "c": 7.324}, "sites": [["Na", "4a", 0, 0, 0], ["Na", "4c", 0.25, 0.25, 0.25], ["Ni", "4d", 0.25, 0.25, 0.75], ["Al", "4b", 0, 0, 0.5], ["F", "4e", 0, 0.25, 0.8735], ["F", "8h", 0, 0.084, 0.2781], ["F", "16j", 0.187, 0.1124, 0.5651]], "relaxed_in": "r²SCAN+U (U = 2.4 eV on Ni)", "starting_structure": "a calculated one from the Materials Project"}, "ground_state": {"method": "r²SCAN+U", "program": "dft", "energy_above_hull_meV_per_atom": 4, "magnetic_order": "antiferromagnetic"}, "notes_on_the_results": {"notes": ["They are fitted to E = −Σ J e·e over pairs of unit vectors, so a positive J favours parallel spins. There are 6 couplings, out to 7.3 Å, which take in those of longer bonds. Of the couplings, 1 is too small to tell from none, and taken as none. The fit misses the energies by 0.00 meV per spin, where those energies span 3.7 meV per spin.", "All of one atom's couplings add up to: Ni +3.75 meV. In such a sum each counts as positive where it favours this order. In the model, parallel spins lie 3.7 meV per spin above this order, with the structure held.", "In the model this order is stable against every small turn, so no spiral, canting or other order lies lower."]}, "run_times": {"this_property": ["r²SCAN+U single point, 13 runs (spin-polarised): from 9 s to 24 s (both of those: 44 atoms, 24 k-points) on 16 vCPUs (AMD EPYC), summing to 3.6 min.", "r²SCAN+U single point (22 atoms, 48 k-points, spin-polarised): 22 s on 4 vCPUs (AMD EPYC).", "UppASD, classical Heisenberg Monte Carlo temperature scan with the model's ground state and spin waves (2 spins and 14 couplings per cell, supercells of some thousands of spins): 19 s on 16 vCPUs (AMD EPYC).", "Together these used 65 vCPU-minutes."]}}